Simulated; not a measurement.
{"formula": "K4Pa3UN8", "space_group": "R-3m", "property": "Bader charges", "method": {"name": "r²SCAN, with Bader's analysis of the density", "program": "our DFT code", "known_error": "In our tests on over 100 crystals, our DFT code's and VASP's mean charges of an element differed by 0.01 e in the median, and by about 0.3 e at most, in perchlorates, where our DFT code's match a calculation with all the electrons."}, "notes": ["A Bader charge is not an oxidation state: in a salt it's usually smaller, and in an alloy it also counts how the atoms share the space.", "Our own script averages the atoms' charges, and gives any maximum of the density on a bond between two like atoms of a non-metal or metalloid to those atoms.", "The values leave out spin–orbit coupling.", "The remaining notes are on the crystal's structure and ground state.", "Few compounds of Pa have been made, so a missing competing phase is likelier than usual.", "A partly filled 5f shell has several states in r²SCAN, and a calculation can end in one that is up to 0.1 eV per atom above the lowest, with another gap and another ranking of the magnetic orders. In our tests against measurement, r²SCAN bound U₂N₃ too strongly, by 0.12 to 0.15 eV per atom, though it had UN's formation energy right.", "The ground state's moments on uranium are the spins alone, without the orbital moments that spin–orbit coupling brings. The real moments on uranium, and their order, may be quite different, or they may vanish.", "r²SCAN puts the filled 5f levels of uranium too high and the empty ones too low, so the real gap may be much wider than r²SCAN's.", "With spin–orbit coupling a gap in r²SCAN is usually too narrow, so it needn't be nearer the real one than the gap without.", "r²SCAN can choose the wrong magnetic order, or give one to a crystal that really has none."], "values": {"mean_charges_e": {"K": 0.77, "Pa": 2.51, "U": 2.36, "N": -1.62}, "mean_basin_volumes_Å3": {"K": 20.0, "Pa": 17.6, "U": 17.4, "N": 16.7}}, "structure": {"cell": {"a": 7.17, "c": 19.137}, "sites": [["K", "3a", 0, 0, 0], ["K", "9e", 0.5, 0, 0], ["Pa", "9d", 0.5, 0, 0.5], ["U", "3b", 0, 0, 0.5], ["N", "6c", 0, 0, 0.2202], ["N", "18h", 0.1652, 0.8348, 0.5537]], "relaxed_in": "r²SCAN", "starting_structure": "a calculated one from the Alexandria database"}, "ground_state": {"method": "r²SCAN", "program": "our DFT code", "energy_above_hull_meV_per_atom": 0, "magnetic_order": "antiferromagnetic"}, "notes_on_the_results": {"notes": ["The remaining notes are on the crystal's structure and ground state.", "The spins lie 7.2 Å or more apart and hardly couple, so they would be paramagnetic at all but the lowest temperatures."]}, "run_times": {"this_property": ["Our DFT code, r²SCAN single point with Bader charges (32 atoms, 100 k-points, spin-polarised): 99 s on 16 vCPUs (Intel Xeon)."]}}